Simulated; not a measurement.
{"formula": "La3GaN", "space_group": "Pm-3m", "property": "orbital make-up of the electronic states", "method": {"name": "r²SCAN+rVV10, with Löwdin's projections of the states", "program": "our DFT code", "known_error": "In our tests on 61 crystals, our DFT code and VASP agreed within 0.05 eV on a centre and 1 point on a share nine times in ten, but another choice of orbitals often changes a share by 10 to 60% of itself, and typically moves a centre by 0.1 eV, or by 0.3 for an early metal's d and 0.7 for a metal's p."}, "notes": ["Our DFT code projects the states on free atoms' orbitals, made orthogonal by Löwdin's method, and our own script averages over energy, so counts and shares are approximate.", "A shell's centre is the mean energy of the middle 80% of its filled states, over all its element's atoms, and its marks are the means around their 10% and 90% points. Its count includes its share of the bonds, so a formally empty shell has one too.", "What a shell has below the lowest energy that is counted, as in the 2s bands of N, O and F, is left out, so its count can be short.", "Energies are from the Fermi level, and states are counted down to −12 eV, or −17 for Ga 4s. A shell may have gaps between its marks, so its centre is a mean and needn't be a level. Weight in a distant band can pull a mark far out, and the centre too.", "Densities of states are of both spins, and are converged to about 5%, except beside narrow peaks and in dips. Those at the Fermi level are averaged over about 0.1 eV, so beside a steep edge they take in its tail.", "The rest of the states lies in shells that aren't named, such as most elements' outer s, or in no orbital, as between the atoms. Most metals' empty p shells aren't projected on, so their neighbours' counts and shares take in part of that weight.", "The d shell of La is wide enough to take in part of the neighbours' states, so its weight in the filled states and at the Fermi level can be too high.", "The f shell of La is empty in the free atom, so its count is mixed in from other states, and its weight in the filled states and at the Fermi level depends much on the projection."], "structure": {"cell": {"a": 5.049}, "sites": [["La", "3c", 0, 0.5, 0.5], ["Ga", "1a", 0, 0, 0], ["N", "1b", 0.5, 0.5, 0.5]], "relaxed_in": "r²SCAN+rVV10", "starting_structure": "a calculated one from the Alexandria database"}, "values": {"filled_shells": {"La 5d": {"electrons_per_atom": 1.8, "centre_eV": -1.68, "lower_mark_eV": -4.6, "upper_mark_eV": -0.3}, "La 4f": {"electrons_per_atom": 0.2, "centre_eV": -1.92, "lower_mark_eV": -3.8, "upper_mark_eV": -0.3}, "Ga 4s": {"electrons_per_atom": 1.3, "centre_eV": -5.53, "lower_mark_eV": -5.8, "upper_mark_eV": -5.0}, "Ga 4p": {"electrons_per_atom": 2.3, "centre_eV": -1.08, "lower_mark_eV": -1.8, "upper_mark_eV": -0.4}, "N 2p": {"electrons_per_atom": 3.9, "centre_eV": -3.07, "lower_mark_eV": -4.2, "upper_mark_eV": -2.0}}, "states_at_the_fermi_level_per_eV_per_atom": 0.44, "mean_states_per_eV_per_atom_in_ranges_from_the_fermi_level": {"−1.5 to 0 eV": 0.75, "−0.3 to 0 eV": 0.47, "0 to 0.3 eV": 0.41, "0 to 1.5 eV": 0.92}, "shares_at_the_fermi_level_percent": {"La 5d": 77, "Ga 4p": 10, "La 4f": 8, "N 2p": 2, "the rest": 4}, "states_at_the_fermi_level_per_eV_per_atom_of_its_element": {"La 5d": 0.57, "La 4f": 0.058, "Ga 4s": 0.003, "Ga 4p": 0.23, "N 2p": 0.035}}, "ground_state": {"method": "r²SCAN+rVV10", "program": "our DFT code", "energy_above_hull_meV_per_atom": 0, "magnetic_order": "none"}, "notes_on_the_results": {"notes": ["Within 1.5 eV of the Fermi level the density of states, per eV and atom and averaged over about 0.1 eV, is highest (1.75) at +1.45 eV. Within 1.5 eV of the Fermi level it is lowest (0.41) at +0.20 eV."]}, "run_times": {"this_property": ["Our DFT code, r²SCAN+rVV10 single point with density of states (5 atoms, 7×7×7 k-mesh, 13×13×13 k-mesh for the density of states): 26 s on 4 vCPUs (AMD EPYC)."]}}